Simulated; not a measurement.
{"formula": "KEuGeS4", "space_group": "P2_1", "property": "the optical frequencies, with the atoms that move in each", "method": {"name": "lattice dynamics at Γ, starting from the crystal as relaxed in optB88-vdW", "program": "VASP 6.6.1", "run_in": "optB88-vdW", "as_run": ["VASP calculated the vibrations at Γ from displacements in optB88-vdW, for the relaxed crystal, in its magnetic order."], "in_general": "The harmonic frequencies at the zone centre of the primitive cell are calculated in the ground state's own method and magnetic order, for a metal or an insulator. They leave out the longitudinal shift, anharmonicity and the rest of the zone, so they can't show that a crystal is stable. Against 15 or more crystals' measurements, r²SCAN's and HSE06's highest frequency was typically 2 or 3% off, more if soft. Our DFT code gives the force constants, or VASP the forces on displaced atoms, from which our own scripts take them. The scripts impose the crystal's symmetry and the acoustic sum rule, and find the modes.", "caveats": ["The ground state's runs didn't search the filling of the open d or f shell, so a state of lower energy, perhaps with a gap, may have been missed."]}, "notes": ["VASP calculated the vibrations at Γ from displacements in optB88-vdW, for the relaxed crystal, in its magnetic order."], "structure": {"cell": {"a": 6.691, "b": 6.573, "c": 8.616, "beta": 107.94}, "sites": [["K", "2a", 0.2314, 0, 0.4357], ["Eu", "2a", 0.2669, 0.975, 0.9432], ["Ge", "2a", 0.2787, 0.514, 0.1856], ["S", "2a", 0.0768, 0.5629, 0.9276], ["S", "2a", 0.0826, 0.5189, 0.3497], ["S", "2a", 0.4729, 0.257, 0.7677], ["S", "2a", 0.4864, 0.2394, 0.2182]], "relaxed_in": "optB88-vdW", "starting_structure": "a measured one from the Crystallography Open Database"}, "values": {"lowest_optical_vibration_at_Γ_in_cm⁻¹": 65, "highest_vibration_at_Γ_without_the_longitudinal_shift_in_cm⁻¹": 387}, "notes_on_the_results": {"notes": ["Optical vibrations at Γ in cm⁻¹, each with the element that has the largest share of its kinetic energy: 65 (51% Eu), 68 (53% K), 68 (31% S), 70 (57% Eu), 73 (60% Eu), 79 (70% K), 79 (35% Eu), 89 (39% K), 99 (50% K), 103 (35% K), 106 (38% Eu), 112 (72% S), 113 (77% S), 119 (32% S), 124 (39% Eu), 129 (48% K), 131 (64% K), 135 (95% S), 135 (57% S), 158 (86% S), 168 (91% S), 172 (86% S), 179 (91% S), 185 (89% S), 193 (92% S), 208 (91% S), 209 (83% S), 211 (82% S), 218 (86% S), 223 (92% S), 227 (93% S), 345 (69% S), 346 (79% S), 346 (89% S), 349 (99% S), 364 (69% S), 367 (70% S), 384 (68% S), 387 (68% S).", "Each element's frequency in cm⁻¹, if one of its atoms moved in every primitive cell, all in step, with the other atoms held, as a root mean square over sites and directions: K 101, Eu 97, Ge 229 and S 231. The root mean square of all the frequencies at Γ, with the three acoustic ones as zero, is 202 cm⁻¹."]}, "run_times": {"this_calculation": ["VASP, optB88-vdW forces in one displaced cell for Γ phonons, 42 runs (14 atoms, 240 k-points, spin-polarised): 28 to 90 min each on 16 vCPUs, summing to 34 h."]}}